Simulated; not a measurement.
{"material": "amorphous SiO₂/largely crystalline HfO₂ with an oxide layer of 50% Mg and 50% W, at 3.6×10¹⁴ cations/cm²", "family": "thinner and thicker dipole layers between amorphous silica and largely crystalline hafnia", "design": {"dopant": "Mg", "codopant": "W", "share": 50, "cations": 4}, "added_cations_1e14_per_cm2": {"Mg": 1.81, "W": 1.81}, "method": "Learned potentials made this structure. NEP89 quenched the two films, and PET-MAD relaxed them, and then, with every mass set to 25 u, melted the middle of the stack at 5000 K, held it at 3200 K for 4.5 ps, cooled it to 1400 K in 9 ps and then to 100 K, and relaxed it. r²SCAN at 500 eV (PAW, Γ point, dipole correction) then relaxed it for up to 12 steps, towards 0.12 eV/Å. Atoms tagged 0 stayed where the potentials put them, and those tagged 2 moved as one body. The undoped stacks' and crystalline oxides' values were calculated beforehand in the DFT code, with the same PAW files. A threshold shift is the vacuum step of a blank, which is the same stack with a layer of HfO₂, less this stack's. The blank's layer has as many cations as this one. What HSE06 adds to the blank is taken from a blank with eight. No cell was tested for whether bonds still join the silica to the hafnia.", "check_against_measurements": "At this dose the method failed its check. With La, Al and Y, mean shifts from the blank were 0.165 V off, where predicting no shift gives 0.166, though the three came out in the measured order. From the stack with no layer, which wasn't the check's zero, they were 0.05 V off. The measured values were interpolated or scaled from other doses, and the other elements and quantities are unchecked at this one. Measured with Mg alone, in other stacks: −0.2 V (Ritzenthaler et al., ICICDT 2015) and −0.5 V (Sato et al., VLSI Symposium 2008), both at unknown doses. No measured shift was compared for W.", "limits": "There is no silicon channel, gate metal or fixed charge, and the layer was put at the interface by hand. The potentials have no explicit long-range electrostatics. PET-MAD's energies favour large dipoles more than r²SCAN's do, so it probably exaggerates differences between layers. The slab's free faces can set its gap. The melt's height is fixed by an assumed volume for each oxide, which the added thickness mostly repeats.", "note": "This is one small glass. Its step scatters from glass to glass by 0.6 to 1.2 V, depending on the layer, so only the mean of many is a prediction. A state's shares are as the DFT code divides it among the atoms, and another division would give other shares.", "zero_of_the_shifts": "The blank only adds HfO₂ to HfO₂, which should shift nothing, yet its vacuum step lies 0.21 ± 0.05 V from that of the stack with no layer, for an unknown cause. So the zero of these shifts is unsure by about that much, and those from the blank were mostly more negative than the measured ones.", "threshold_shift_of_all_cells_V": {"mean": -0.209, "standard_error": 0.069, "cells": 128, "mean_from_the_stack_with_no_layer": 0.004}, "r2SCAN": {"vacuum_step_hafnia_less_silica_eV": -1.684, "slab_gap_eV": 3.296, "highest_filled_state_shares": {"O": 0.95, "Si": 0.01, "Hf": 0.04, "Mg": 0.0, "W": 0.0}, "lowest_empty_state_shares": {"O": 0.38, "Si": 0.01, "Hf": 0.06, "Mg": 0.0, "W": 0.54}, "threshold_shift_V": -0.687, "largest_force_left_eV_per_angstrom": 0.54, "dopants": {"Mg": {"effective_coordination_number": 4.62, "oxygen_bond_angstrom": 2.076, "share_of_its_oxygens_on_Si": 0.33, "share_of_its_oxygens_on_Hf": 0.78}, "W": {"effective_coordination_number": 4.75, "oxygen_bond_angstrom": 1.86, "share_of_its_oxygens_on_Si": 0.5, "share_of_its_oxygens_on_Hf": 0.5}}, "Si_O_Si_bridges": 42, "oxygens_on_one_Si": 12, "O_O_bonds": 0}, "structure_from_the_learned_potentials": {"cell_angstrom": [10.5, 10.5, 29.0], "elements": "O O Si O Si Si Si O O O O Si O O O O O O O Si O Si O Si O Si Si O O Si O Si O O O O O Si O O Si O Si Si O O Si O O O O Si Si O O O Si O Si O O O O O O O O Si O Si Si O O O O O Hf O O Hf Hf Hf O O Hf O O O O O Hf O O Hf Hf Hf Hf O O O O O Hf O Hf O O O Hf O O O O O O O Hf Hf Hf Hf Hf O Hf Hf O O O O O O Hf O O Hf O O O Hf O O Hf O O O O Mg W O O O W O O O O Mg", "tags": "101011100100100101101010100100100100001110111010000001001110011101100010112121111111211222211212121111211221211222221111112121111111211112211111111111111111", "positions_angstrom": [[3.568, 1.352, 10.339], [4.858, 1.587, 7.964], [4.9, 6.775, 9.894], [4.294, 5.002, 7.042], [9.214, 1.342, 11.313], [3.584, 1.934, 11.843], [0.132, 0.434, 13.538], [9.667, 4.363, 6.447], [8.791, 8.791, 8.59], [0.006, 0.593, 11.948], [9.619, 6.216, 8.11], [8.195, 3.984, 7.067], [3.704, 5.925, 10.647], [8.882, 0.385, 5.495], [7.023, 5.058, 6.711], [9.383, 2.861, 10.827], [2.601, 3.229, 6.231], [6.851, 0.972, 14.795], [5.06, 5.196, 12.468], [2.325, 1.642, 6.332], [1.02, 9.772, 14.224], [7.65, 1.052, 6.341], [3.764, 0.903, 15.488], [9.894, 7.629, 8.846], [6.235, 7.23, 13.603], [5.708, 5.776, 7.299], [1.197, 8.036, 6.571], [10.42, 5.598, 12.496], [0.794, 8.129, 8.168], [0.125, 5.529, 7.016], [5.845, 7.641, 10.975], [8.999, 10.402, 8.596], [2.305, 1.253, 7.935], [0.158, 6.54, 14.852], [0.942, 1.291, 5.589], [7.701, 0.554, 7.893], [5.988, 5.991, 8.887], [3.509, 1.893, 8.841], [6.93, 3.693, 11.324], [8.333, 7.399, 12.189], [3.451, 5.092, 12.015], [0.524, 9.231, 5.718], [6.824, 7.972, 12.279], [5.005, 7.691, 14.509], [2.913, 0.814, 12.762], [8.339, 3.732, 8.664], [0.912, 5.591, 13.828], [3.242, 3.494, 8.851], [4.696, 9.592, 7.407], [5.389, 7.23, 6.637], [7.774, 2.646, 6.288], [4.857, 0.524, 6.706], [4.173, 8.086, 7.315], [8.654, 5.405, 10.589], [3.883, 7.493, 8.809], [3.593, 0.827, 5.722], [8.232, 3.899, 10.306], [8.013, 1.357, 12.396], [9.455, 6.446, 11.496], [1.544, 5.079, 7.676], [6.196, 0.616, 5.808], [7.03, 3.648, 14.28], [5.128, 3.468, 16.698], [10.214, 7.403, 10.428], [0.556, 6.672, 5.95], [8.912, 0.376, 10.094], [3.071, 3.504, 11.795], [10.387, 0.167, 6.075], [2.803, 8.039, 6.454], [2.924, 4.26, 7.446], [7.62, 0.307, 13.572], [10.269, 0.291, 7.686], [5.136, 2.704, 20.151], [8.497, 1.012, 20.678], [6.14, 4.466, 21.681], [2.693, 6.09, 17.122], [1.866, 6.212, 22.658], [5.091, 6.208, 20.244], [9.264, 2.752, 15.415], [1.649, 6.142, 18.911], [4.21, 1.7, 17.154], [2.977, 10.11, 14.311], [2.616, 9.276, 16.91], [8.559, 8.064, 20.708], [9.551, 0.963, 22.436], [8.005, 2.631, 18.562], [0.624, 1.098, 19.234], [6.139, 0.965, 21.688], [8.337, 2.713, 22.782], [3.195, 7.964, 22.619], [7.028, 6.218, 21.063], [6.93, 9.54, 12.768], [10.146, 6.233, 17.826], [1.866, 9.709, 22.661], [4.156, 7.96, 20.803], [7.029, 2.714, 21.063], [1.656, 2.897, 18.902], [8.335, 6.207, 22.778], [3.087, 4.4, 19.008], [0.009, 3.224, 17.534], [8.428, 8.244, 16.681], [0.672, 7.915, 19.429], [9.552, 4.464, 22.423], [3.797, 8.405, 13.715], [7.389, 2.548, 16.368], [3.191, 0.961, 22.609], [0.114, 2.705, 21.719], [5.364, 8.814, 15.652], [7.029, 9.715, 21.066], [8.498, 4.272, 20.657], [2.61, 6.206, 20.807], [8.334, 9.709, 22.789], [0.113, 6.211, 21.722], [0.113, 9.709, 21.731], [6.138, 7.965, 21.69], [0.826, 4.458, 23.496], [4.121, 4.463, 20.763], [4.117, 0.976, 20.784], [6.783, 9.551, 17.081], [9.044, 4.541, 18.598], [3.579, 4.542, 15.873], [8.11, 4.553, 16.772], [9.551, 7.964, 22.431], [9.214, 7.892, 18.727], [3.193, 4.465, 22.607], [3.116, 7.914, 19.0], [10.259, 9.621, 17.988], [2.565, 9.788, 20.74], [5.632, 8.306, 18.084], [0.709, 0.975, 16.318], [3.944, 7.809, 17.154], [5.069, 9.74, 20.299], [0.825, 0.964, 23.505], [9.159, 0.854, 18.717], [0.546, 4.504, 19.517], [4.49, 6.45, 15.456], [6.004, 0.944, 17.384], [1.864, 2.71, 22.656], [0.824, 7.958, 23.503], [7.781, 9.716, 18.996], [1.696, 9.687, 18.772], [7.916, 6.227, 19.171], [1.382, 4.272, 14.84], [2.613, 2.654, 20.802], [2.438, 3.017, 16.821], [9.825, 9.852, 16.051], [0.508, 2.643, 15.752], [0.664, 1.898, 13.976], [3.184, 1.045, 18.78], [9.16, 10.403, 14.15], [5.853, 3.602, 12.993], [8.434, 0.667, 16.83], [2.41, 5.767, 13.075], [5.16, 2.002, 12.369], [4.393, 3.698, 14.216], [9.155, 6.284, 16.06]]}, "structure_after_r2SCAN": {"cell_angstrom": [10.5, 10.5, 29.0], "elements": "O O Si O Si Si Si O O O O Si O O O O O O O Si O Si O Si O Si Si O O Si O Si O O O O O Si O O Si O Si Si O O Si O O O O Si Si O O O Si O Si O O O O O O O O Si O Si Si O O O O O Hf O O Hf Hf Hf O O Hf O O O O O Hf O O Hf Hf Hf Hf O O O O O Hf O Hf O O O Hf O O O O O O O Hf Hf Hf Hf Hf O Hf Hf O O O O O O Hf O O Hf O O O Hf O O Hf O O O O Mg W O O O W O O O O Mg", "tags": "101011100100100101101010100100100100001110111010000001001110011101100010112121111111211222211212121111211221211222221111112121111111211112211111111111111111", "positions_angstrom": [[3.648, 1.366, 10.353], [4.858, 1.587, 7.964], [4.937, 6.799, 9.862], [4.294, 5.002, 7.042], [9.39, 1.337, 11.251], [3.713, 1.854, 11.899], [0.379, 0.257, 13.262], [9.667, 4.363, 6.447], [8.791, 8.791, 8.59], [0.21, 0.467, 11.685], [9.619, 6.216, 8.11], [8.195, 3.984, 7.067], [3.835, 5.889, 10.648], [8.882, 0.385, 5.495], [7.023, 5.058, 6.711], [9.548, 2.853, 10.761], [2.601, 3.229, 6.231], [7.266, 0.661, 14.857], [5.256, 5.087, 12.423], [2.325, 1.642, 6.332], [1.234, 9.639, 14.047], [7.65, 1.052, 6.341], [4.482, 0.899, 15.232], [9.894, 7.629, 8.846], [6.373, 7.182, 13.328], [5.708, 5.776, 7.299], [1.197, 8.036, 6.571], [10.562, 5.655, 12.462], [0.794, 8.129, 8.168], [0.125, 5.529, 7.016], [5.918, 7.736, 10.826], [8.999, 10.402, 8.596], [2.305, 1.253, 7.935], [0.584, 6.709, 14.749], [0.942, 1.291, 5.589], [7.701, 0.554, 7.893], [5.988, 5.991, 8.887], [3.509, 1.893, 8.841], [7.069, 3.589, 11.323], [8.468, 7.454, 12.047], [3.657, 5.022, 12.0], [0.524, 9.231, 5.718], [6.959, 8.014, 12.075], [5.395, 7.69, 14.444], [3.053, 0.759, 12.847], [8.339, 3.732, 8.664], [1.139, 5.658, 13.711], [3.242, 3.494, 8.851], [4.696, 9.592, 7.407], [5.389, 7.23, 6.637], [7.774, 2.646, 6.288], [4.857, 0.524, 6.706], [4.173, 8.086, 7.315], [8.758, 5.364, 10.607], [3.883, 7.493, 8.809], [3.593, 0.827, 5.722], [8.335, 3.859, 10.304], [8.281, 1.353, 12.428], [9.578, 6.439, 11.446], [1.544, 5.079, 7.676], [6.196, 0.616, 5.808], [7.317, 3.441, 14.247], [5.882, 3.454, 16.697], [10.336, 7.383, 10.381], [0.556, 6.672, 5.95], [8.878, 0.415, 10.074], [3.234, 3.44, 11.887], [10.387, 0.167, 6.075], [2.803, 8.039, 6.454], [2.924, 4.26, 7.446], [7.898, 0.18, 13.477], [10.269, 0.291, 7.686], [5.804, 2.755, 19.901], [9.203, 1.062, 20.404], [6.823, 4.518, 21.394], [3.195, 6.278, 16.96], [2.549, 6.264, 22.37], [5.757, 6.259, 19.948], [9.659, 2.642, 15.283], [2.188, 6.273, 18.697], [4.826, 1.691, 16.898], [3.145, 10.144, 14.569], [3.214, 9.4, 16.683], [9.206, 8.083, 20.446], [10.234, 1.015, 22.148], [8.536, 2.696, 18.434], [1.325, 1.086, 19.088], [6.822, 1.017, 21.401], [9.02, 2.765, 22.495], [3.878, 8.016, 22.332], [7.711, 6.27, 20.775], [7.076, 9.559, 12.592], [10.738, 6.291, 17.621], [2.549, 9.761, 22.374], [4.855, 8.023, 20.528], [7.712, 2.766, 20.776], [2.309, 2.87, 18.595], [9.018, 6.26, 22.491], [3.908, 4.379, 18.522], [0.49, 2.842, 17.375], [9.002, 8.273, 16.478], [1.254, 8.01, 19.221], [10.236, 4.516, 22.135], [4.009, 8.411, 14.044], [7.896, 2.58, 16.297], [3.874, 1.013, 22.321], [0.797, 2.757, 21.432], [6.038, 8.779, 15.472], [7.712, 9.767, 20.779], [9.191, 4.363, 20.391], [3.266, 6.179, 20.5], [9.017, 9.761, 22.501], [0.796, 6.263, 21.435], [0.796, 9.761, 21.443], [6.821, 8.017, 21.402], [1.509, 4.51, 23.208], [4.807, 4.505, 20.456], [4.803, 1.034, 20.517], [7.399, 9.674, 16.784], [9.675, 4.582, 18.356], [4.315, 4.644, 16.238], [8.709, 4.594, 16.588], [10.234, 8.016, 22.144], [9.804, 7.992, 18.469], [3.876, 4.517, 22.32], [3.708, 8.026, 18.798], [10.913, 9.698, 17.701], [3.244, 9.856, 20.491], [6.229, 8.458, 17.911], [1.625, 0.922, 15.88], [4.584, 7.937, 16.991], [5.736, 9.801, 20.073], [1.508, 1.016, 23.217], [9.868, 0.967, 18.44], [1.234, 4.498, 19.131], [5.158, 6.443, 15.493], [6.585, 0.982, 17.319], [2.548, 2.762, 22.368], [1.507, 8.01, 23.215], [8.449, 9.772, 18.758], [2.306, 9.771, 18.574], [8.523, 6.272, 18.886], [1.325, 4.221, 14.596], [3.288, 2.769, 20.492], [2.966, 3.078, 16.545], [10.378, 9.727, 15.751], [0.918, 2.569, 15.423], [0.76, 1.785, 13.697], [3.813, 1.068, 18.519], [9.436, 10.176, 13.902], [6.034, 3.51, 13.041], [9.043, 0.66, 16.639], [2.63, 5.762, 13.011], [5.293, 1.933, 12.452], [4.741, 3.77, 14.393], [9.599, 6.35, 15.903]]}, "run_times": ["melt and quench of 2 cells with the learned potential PET-MAD, 64 runs (156 atoms): 2,168 to 6,032 s each on 4 vCPUs (AMD EPYC, Intel Xeon).", "r²SCAN relaxation, 128 runs (156 atoms): 76 to 901 s each on 16 vCPUs (AMD EPYC, Intel Xeon).", "HSE06 single point, 4 runs (156 atoms): 387 to 695 s each on 16 vCPUs (AMD EPYC)."]}